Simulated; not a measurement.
{"formula": "Zr5Fe4Cu", "space_group": "P4/mmm", "property": "relaxed structure and formation energy", "method": {"name": "r²SCAN", "program": "dft", "known_error": "On magnetic metals in our tests, it missed measured formation enthalpies by 0.08 eV per atom and volumes by 2% on average. Its competing phases and elements may have used any of our builds. Put on one zero, their energies agreed within 0.13 meV per atom in nine of ten, but about one magnetic run in fifty ended in another state."}, "notes": ["A learned potential took the relaxation's first steps, and DFT finished it. No distortion of lower symmetry was looked for, except any that an order of spins or orbitals brings, so the crystal may be unstable against one.", "The hull is built from a list of measured and predicted phases of these elements, in the same method. Most of those were relaxed by a learned potential and then loosely by DFT, which in a few left the potential's cell as it was.", "In our tests the cohesive energies of 22 transition metals missed by 0.4 eV per atom on average, and a compound carries its elements' errors in proportion.", "The states at the Fermi level are averaged over about 0.1 eV.", "A label such as Zr1 counts that element's sites, in the structure's order.", "The formation energy is relative to ω-Zr (lower in r²SCAN than its usual form), ferromagnetic bcc Fe and fcc Cu.", "Our list of phases has no other structure of this formula, so none was compared.", "r²SCAN puts the magnetic metals Cr, Fe and Co too low in energy beside many of their compounds, so one that has been made can seem unstable, most of all where that element is among its competing phases. In our tests, the formation energies of CoSb, Co₂P, Zr₂Co, HfCo₂, FeGe, FeSi and Cr₃Si lay about 0.1 to 0.2 eV per atom above measured ones, but those of Pt's alloys with Cr or Fe (CrPt₃, FePt, FePt₃ and Fe₃Pt) lay about as far below.", "r²SCAN can give a metal moments that are too large, or that the real one lacks, and can choose the wrong order."], "structure": {"cell": {"a": 3.223, "c": 16.144}, "sites": [["Zr", "1a", 0, 0, 0], ["Zr", "2g", 0, 0, 0.1989], ["Zr", "2g", 0, 0, 0.3947], ["Fe", "2h", 0.5, 0.5, 0.0991], ["Fe", "2h", 0.5, 0.5, 0.3006], ["Cu", "1d", 0.5, 0.5, 0.5]], "relaxed_in": "r²SCAN", "before_relaxation": {"source": "a calculated one from the Alexandria database", "space_group": "P4/mmm", "cell": {"a": 3.181, "c": 16.169}, "sites": [["Zr", "1a", 0, 0, 0], ["Zr", "2g", 0, 0, 0.1966], ["Zr", "2g", 0, 0, 0.3923], ["Fe", "2h", 0.5, 0.5, 0.098], ["Fe", "2h", 0.5, 0.5, 0.2952], ["Cu", "1d", 0.5, 0.5, 0.5]]}}, "values": {"formation_energy_eV_per_atom": -0.053, "energy_above_hull_meV_per_atom": 105, "cohesive_energy_eV_per_atom": 5.15, "band_gap_eV": 0.0, "states_at_fermi_level_per_eV_per_atom": 0.77, "unenhanced_sommerfeld_coefficient_mJ_per_K2_per_mol_of_atoms": 1.82, "density_g_per_cm3": 7.36, "volume_Å3_per_atom": 16.77, "magnetic_order": "antiferromagnetic", "kind_of_order_is_decided_in_this_method": true, "net_moment_μB_per_formula_unit": 0.0, "dimensions_of_bonding": 3, "is_polar": false, "nearest_neighbours_Å": {"Zr–Fe": 2.74, "Zr–Cu": 2.84}, "neighbours": {"Zr1": "8 Fe at 2.78 Å and 6 Zr (2 at 3.21 and 4 at 3.22 Å)", "Zr2": "8 Fe (4 at 2.79 and 4 at 2.81 Å) and 6 Zr (1 at 3.16, 1 at 3.21 and 4 at 3.22 Å)", "Zr3": "4 Fe at 2.74 Å, 4 Cu at 2.84 Å and 6 Zr (1 at 3.16, 4 at 3.22 and 1 at 3.40 Å)", "Fe1": "8 Zr (4 at 2.78 and 4 at 2.79 Å) and 6 Fe (1 at 3.20, 4 at 3.22 and 1 at 3.25 Å)", "Fe2": "8 Zr (4 at 2.74 and 4 at 2.81 Å), 1 Cu at 3.22 Å and 5 Fe (4 at 3.22 and 1 at 3.25 Å)", "Cu": "8 Zr at 2.84 Å, 2 Fe at 3.22 Å and 4 Cu at 3.22 Å"}, "lowest_mixture_of_other_formulas": [{"formula": "ZrFe2", "space_group": "Fd-3m", "share_of_atoms": 0.6, "formation_energy_eV_per_atom": -0.199, "structure_is_from": "the Materials Project"}, {"formula": "Zr2Cu", "space_group": "I4/mmm", "share_of_atoms": 0.3, "formation_energy_eV_per_atom": -0.128, "structure_is_from": "the Materials Project"}, {"formula": "Zr", "share_of_atoms": 0.1}], "energy_above_that_mixture_meV_per_atom": 105}, "run_times": {"relaxation_and_ground_state": ["The learned potential PET-OMat, first guess at the structure, which DFT may not use (10 atoms): 8 s on 4 vCPUs (AMD EPYC).", "r²SCAN single point, 3 runs (10 atoms, spin-polarised): from 30 s (50 k-points) to 73 s (288 k-points, light settings) on 4 vCPUs (AMD EPYC), summing to 2.5 min.", "r²SCAN single point (20 atoms, 144 k-points, spin-polarised, light settings): 30 s on 16 vCPUs (AMD EPYC).", "r²SCAN relaxation, 4 runs (spin-polarised): from 24 s (10 atoms, 512 k-points, 5 steps) to 63 s (20 atoms, 256 k-points, 5 steps) on 16 vCPUs (AMD EPYC), summing to 2.9 min.", "r²SCAN single point, 13 runs (10 atoms): from 12 s (288 k-points, light settings) to 46 s (512 k-points, spin-polarised) on 4 vCPUs (AMD EPYC), summing to 6.7 min.", "r²SCAN single point, 24 runs (spin-polarised): from 16 s (20 atoms, 144 k-points, light settings) to 65 s (40 atoms, 108 k-points, light settings) on 16 vCPUs (AMD EPYC), summing to 10 min.", "r²SCAN single point with band energies (20 atoms, 256 k-points, bands at 113 k-points, spin-polarised): 1.7 min on 16 vCPUs (AMD EPYC).", "Together these used 4.8 vCPU-hours."]}}